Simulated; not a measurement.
{"formula": "MgZrAu", "space_group": "P-62m", "property": "orbital make-up of the electronic states", "method": {"name": "r²SCAN, with Löwdin's projections of the states", "program": "our DFT code", "known_error": "In our tests on 61 crystals, our DFT code and VASP agreed within 0.05 eV on a centre and 1 point on a share nine times in ten, but another choice of orbitals often changes a share by 10 to 60% of itself, and typically moves a centre by 0.1 eV, or by 0.3 for an early metal's d and 0.7 for a metal's p."}, "notes": ["Our DFT code projects the states on free atoms' orbitals, made orthogonal by Löwdin's method, and our own script averages over energy, so counts and shares are approximate.", "A shell's centre is the mean energy of the middle 80% of its filled states, over all its element's atoms, and its marks are the means around their 10% and 90% points. Its count includes its share of the bonds, so a formally empty shell has one too.", "Energies are from the Fermi level, and states are counted down to −12 eV, or −17 for Zr 4d. A shell may have gaps between its marks, so its centre is a mean and needn't be a level. Weight in a distant band can pull a mark far out, and the centre too.", "Densities of states are of both spins, and are converged to about 5%, except beside narrow peaks and in dips. Those at the Fermi level are averaged over about 0.1 eV, so beside a steep edge they take in its tail.", "The rest of the states lies in shells that aren't named, such as most elements' outer s, or in no orbital, as between the atoms. Most metals' empty p shells aren't projected on, so their neighbours' counts and shares take in part of that weight.", "These states are calculated without spin–orbit coupling, which would split Au 5d."], "caution": "The crystal's structure or ground state is in some doubt; see the notes after the results.", "values": {"filled_shells": {"Zr 4d": {"electrons_per_atom": 3.2, "centre_eV": -1.77, "lower_mark_eV": -5.5, "upper_mark_eV": -0.2}, "Au 5d": {"electrons_per_atom": 9.6, "centre_eV": -5.36, "lower_mark_eV": -5.9, "upper_mark_eV": -4.8}}, "states_at_the_fermi_level_per_eV_per_atom": 0.87, "mean_states_per_eV_per_atom_in_ranges_from_the_fermi_level": {"−1.5 to 0 eV": 0.71, "−0.3 to 0 eV": 0.77, "0 to 0.3 eV": 0.75, "0 to 1.5 eV": 0.7}, "shares_at_the_fermi_level_percent": {"Zr 4d": 68, "Au 5d": 4, "the rest": 27}, "states_at_the_fermi_level_per_eV_per_atom_of_its_element": {"Zr 4d": 1.78, "Au 5d": 0.11}}, "structure": {"cell": {"a": 6.947, "c": 4.272}, "sites": [["Mg", "3f", 0.247, 0, 0], ["Zr", "3g", 0.5828, 0, 0.5], ["Au", "1b", 0, 0, 0.5], ["Au", "2c", "1/3", "2/3", 0]], "relaxed_in": "r²SCAN", "starting_structure": "a calculated one from the Open Quantum Materials Database"}, "ground_state": {"method": "r²SCAN", "program": "our DFT code", "energy_above_hull_meV_per_atom": 34, "magnetic_order": "none"}, "notes_on_the_results": {"notes": ["Within 1.5 eV of the Fermi level the density of states, per eV and atom and averaged over about 0.1 eV, is highest (1.51) at +0.95 eV. It stays above half of that from +0.78 to +1.13 eV. Within 1.5 eV of the Fermi level it is lowest (0.23) at +0.60 eV.", "The remaining notes are on the crystal's structure and ground state.", "The crystal's relaxation moved far from the starting structure.", "The crystal lies 34 meV per atom above another structure of this formula, one built by analogy with a form of ScMgAu, in space group P6_3/mmc."]}, "run_times": {"this_property": ["Our DFT code, r²SCAN single point with density of states (9 atoms, 288 k-points, 1,815-point k-mesh for the density of states): 72 s on 4 vCPUs (AMD EPYC)."]}}